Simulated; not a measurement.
{"formula": "AgCu2NiCl6", "space_group": "P-1", "property": "relaxed structure and formation energy", "method": {"name": "r²SCAN+U (U = 3 eV on Cu and 2.4 eV on Ni)", "program": "dft", "known_error": "On oxides, oxysalts and halides of mono- and divalent Cu in our tests, each left out of the fit of its elements' energies, it missed measured formation enthalpies by 0.02 eV per atom on average. Its competing phases and elements may have used any of our builds. Put on one zero, their energies agreed within 0.13 meV per atom in nine of ten, but about one magnetic run in fifty ended in another state."}, "notes": ["A learned potential took the relaxation's first steps, and DFT finished it. No distortion of lower symmetry was looked for, except any that an order of spins or orbitals brings, so the crystal may be unstable against one.", "The hull is built from a list of measured and predicted phases of these elements, in the same method. Most of those were relaxed by a learned potential and then loosely by DFT, which in a few left the potential's cell as it was.", "The energies of the metals with a U, and of O₂, F₂ and Cl₂, each have a shift that is fitted to measured formation enthalpies.", "The states at the Fermi level are averaged over about 0.1 eV.", "A label such as Cl1 counts that element's sites, in the structure's order.", "The formation energy is relative to fcc Ag, Cu's fitted energy, Ni's fitted energy and Cl₂'s fitted energy.", "Our list of phases has no other structure of this formula, so none was compared.", "r²SCAN+U can choose the wrong magnetic order, or give one to a crystal that really has none.", "With a U, an order of the d orbitals can distort a crystal far more than it really does."], "caution": "Some of these results are doubtful; see the notes after them.", "values": {"formation_energy_eV_per_atom": -0.737, "energy_above_hull_meV_per_atom": 68, "band_gap_eV": 0.0, "states_at_fermi_level_per_eV_per_atom": 0.52, "unenhanced_sommerfeld_coefficient_mJ_per_K2_per_mol_of_atoms": 1.22, "density_g_per_cm3": 4.0, "volume_Å3_per_atom": 21.0, "magnetic_order": "ferrimagnetic", "kind_of_order_is_decided_in_this_method": true, "net_moment_μB_per_formula_unit": 1.0, "dimensions_of_bonding": 3, "is_polar": false, "nearest_neighbours_Å": {"Cu–Cl": 2.21, "Ni–Cl": 2.4, "Ag–Cl": 2.67}, "neighbours": {"Ag": "6 Cl (2 at 2.67, 2 at 2.71 and 2 at 2.75 Å) [AgCl₆ octahedron]", "Cu": "3 Cl (1 at 2.21, 1 at 2.22 and 1 at 2.23 Å) [CuCl₃ trigonal plane]", "Ni": "6 Cl (2 at 2.40, 2 at 2.41 and 2 at 2.43 Å) [NiCl₆ octahedron]", "Cl1": "1 Cu at 2.22 Å, 1 Ni at 2.40 Å (Cu–Cl–Ni 110°) and 1 Ag at 2.71 Å", "Cl2": "1 Cu at 2.21 Å, 1 Ni at 2.43 Å and 1 Ag at 2.67 Å", "Cl3": "1 Cu at 2.23 Å, 1 Ni at 2.41 Å (Cu–Cl–Ni 114°) and 1 Ag at 2.75 Å"}, "shortest_distances_of_other_pairs_Å": {"Cu–Ni": 3.78, "Ag–Cu": 3.95}, "lowest_mixture_of_other_formulas": [{"formula": "NiCl2", "space_group": "R-3m", "share_of_atoms": 0.3, "formation_energy_eV_per_atom": -1.044, "structure_is_from": "the Materials Project"}, {"formula": "Cu13Cl15", "space_group": "Cm", "share_of_atoms": 0.255, "formation_energy_eV_per_atom": -0.716, "structure_is_by_analogy": true}, {"formula": "CuCl2", "space_group": "C2/m", "share_of_atoms": 0.245, "formation_energy_eV_per_atom": -0.75, "structure_is_from": "the Materials Project"}, {"formula": "AgCl", "space_group": "Fm-3m", "share_of_atoms": 0.2, "formation_energy_eV_per_atom": -0.63, "structure_is_from": "the Materials Project"}], "energy_above_that_mixture_meV_per_atom": 68}, "structure": {"cell": {"a": 6.246, "b": 6.4, "c": 6.96, "alpha": 64.05, "beta": 63.87, "gamma": 61.37}, "sites": [["Ag", "1a", 0, 0, 0], ["Cu", "2i", 0.2202, 0.2331, 0.2972], ["Ni", "1h", 0.5, 0.5, 0.5], ["Cl", "2i", 0.114, 0.4164, 0.736], ["Cl", "2i", 0.2685, 0.8821, 0.2665], ["Cl", "2i", 0.4278, 0.7285, 0.7349]], "relaxed_in": "r²SCAN+U (U = 3 eV on Cu and 2.4 eV on Ni)", "before_relaxation": {"source": "a calculated one from the Alexandria database", "space_group": "R-3", "cell": {"a": 6.354, "c": 18.144}, "sites": [["Ag", "3a", 0, 0, 0], ["Cu", "6c", 0, 0, 0.2389], ["Ni", "3b", 0, 0, 0.5], ["Cl", "18f", 0.0007, 0.3048, 0.5771]]}}, "notes_on_the_results": {"notes": ["The crystal's relaxation began in space group R-3 with 10 atoms in the primitive cell, and didn't keep that symmetry.", "Through its 6 Cl, Ag shares corners with 6 Cu and 6 Ni. Through its 3 Cl, Cu shares corners with 3 Ag and 3 Ni. Through its 6 Cl, Ni shares corners with 6 Ag and 6 Cu.", "Occupations of the d shells' natural orbitals, out of 1 for each spin, with U = 3 eV on Cu and 2.4 eV on Ni: Cu, majority 1.00 × 2, 0.99 × 3 and minority 1.00 × 2, 0.99 × 2, 0.75; Ni, majority 1.00 × 3, 0.99 × 2 and minority 1.00 × 3, 0.18, 0.17.", "The electrons with a U may settle in several states, and this is the lowest that a search found in this cell. The orbitals with a U have less symmetry than the starting structure, and the atoms were free to follow.", "The crystal comes out as a metal with its U, which suits insulators: a U favours moments, and an order of charges or orbitals that would open a gap can be missed."]}, "run_times": {"relaxation_and_ground_state": ["The learned potential PET-OMat, first guess at the structure, which DFT may not use (10 atoms): 7 s on 4 vCPUs (AMD EPYC).", "r²SCAN+U single point (10 atoms, 4×4×4 k-mesh, spin-polarised): 15 s on 4 vCPUs (AMD EPYC).", "r²SCAN+U search for the lowest filling of the orbitals, 4 runs (spin-polarised, light settings): from 5 s (10 atoms, 12 k-points) to 2.9 min (20 atoms, 8 k-points) on 4 vCPUs (AMD EPYC), summing to 5.0 min.", "r²SCAN+U single point, 6 runs (10 atoms): from 4 s (3×3×3 k-mesh, spin-polarised, light settings) to 12 s (4×4×4 k-mesh, spin-polarised) on 4 vCPUs (AMD EPYC), summing to 46 s.", "r²SCAN+U single point, 20 runs (spin-polarised): from 5 s (10 atoms, 80 k-points, light settings) to 84 s (20 atoms, 224 k-points) on 16 vCPUs, summing to 6.7 min.", "r²SCAN+U relaxation, 4 runs (spin-polarised): from 54 s (10 atoms, 6×6×6 k-mesh, 8 steps) to 2.9 min (20 atoms, 224 k-points, 6 steps) on 16 vCPUs (Intel Xeon), summing to 7.9 min.", "r²SCAN+U single point with band energies, 3 runs (10 atoms, 448 k-points, spin-polarised): from 17 s (bands at 15 k-points) to 72 s (bands at 569 k-points) on 16 vCPUs, summing to 2.3 min.", "Together these used 4.9 vCPU-hours."]}}